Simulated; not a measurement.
{"formula": "Pr4Mn2As5", "space_group": "P-3m1", "property": "altermagnetism and spin splitting", "method": {"name": "r²SCAN", "program": "our DFT code", "known_error": "Its classing of a given order agreed with a second analysis for all 137 antiferromagnets in our tests, so it is as sure as the calculated order and structure."}, "notes": ["In the calculated order, spins are opposed in all of the Mn–Mn pairs at 3.01 Å and in none at 4.28 Å. The real crystal's pattern can be another.", "The class leaves out the moments of the 4f electrons that are held in the core, and so holds only while those have no order of their own.", "The remaining notes are on the crystal's structure and ground state.", "Pr is calculated as trivalent, with its 4f electrons held in the core, so their moment and levels are left out. Its PAW file is pslibrary's, regenerated with an added f projector that was set by agreement with VASP.", "r²SCAN can give a metal moments that are too large, or that the real one lacks, and can choose the wrong order."], "structure": {"cell": {"a": 4.282, "c": 17.558}, "sites": [["Pr", "2c", 0, 0, 0.2965], ["Pr", "2d", "1/3", "2/3", 0.099], ["Mn", "2d", "1/3", "2/3", 0.5489], ["As", "1a", 0, 0, 0], ["As", "2d", "1/3", "2/3", 0.4057], ["As", "2d", "1/3", "2/3", 0.7987]], "relaxed_in": "r²SCAN", "starting_structure": "a calculated one from the Materials Project"}, "values": {"is_altermagnet_without_4f_moments": false, "largest_spin_moment_within_a_sphere_without_4f_moments_μB": 4.0}, "ground_state": {"method": "r²SCAN", "program": "our DFT code", "energy_above_hull_meV_per_atom": 0, "magnetic_order_without_4f_moments": "antiferromagnetic"}, "notes_on_the_results": {"notes": ["It isn't an altermagnet, since an inversion takes one spin's atoms to the other's, which makes the two spins' bands the same at every k-point. None of the orders that were searched is one."]}}